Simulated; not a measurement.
{"formula": "Ti2In", "space_group": "Cmcm", "property": "plasma frequency and Fermi velocity", "method": {"name": "r²SCAN", "program": "The DFT code and BoltzTraP2 26.3.1", "known_error": "In our tests on 28 metals, its plasma frequencies missed the measured ones by 13% in the median and were mostly too high, most of all in the magnets Fe and FeSn, at 1.7 and 2.6 times the measured."}, "notes": ["BoltzTraP2 interpolated the bands from 1810 irreducible k-points. The sums over the Fermi surface are at 300 K, without spin–orbit coupling. The plasma frequency is Drude's, unscreened. All electrons are taken to have one mean free path λ, which isn't calculated. Correlations that make electrons heavier are left out.", "These are the figures of the magnetic order that is given, and can change much with that order."], "caution": "The crystal's structure or ground state is in some doubt; see the notes after the results.", "structure": {"cell": {"a": 3.164, "b": 14.681, "c": 4.823}, "sites": [["Ti", "4c", 0, 0.0684, 0.25], ["Ti", "4c", 0, 0.7302, 0.25], ["In", "4c", 0, 0.3949, 0.25]], "relaxed_in": "r²SCAN", "starting_structure": "a calculated one from the Open Quantum Materials Database"}, "values": {"plasma_frequency_eV": 1.79, "rms_fermi_velocity_1e5_m_per_s": 2.19, "resistivity_times_mean_free_path_1e-16_ohm_m2": 37.5, "lowest_plasma_frequency_eV": 1.55, "highest_plasma_frequency_eV": 2.1, "resistivity_times_mean_free_path_along_best_axis_1e-16_ohm_m2": 29.6, "resistivity_times_mean_free_path_along_worst_axis_1e-16_ohm_m2": 46.5}, "ground_state": {"method": "r²SCAN", "program": "dft", "energy_above_hull_meV_per_atom": 0, "magnetic_order": "antiferromagnetic"}, "notes_on_the_results": {"notes": ["The plasma frequency is 2.10 eV along a, 1.66 along c and 1.55 along b, with a root mean square of 1.79. On their own k-mesh, these sums have 0.48 states per eV and atom at the Fermi level.", "The resistivity times λ is 29.6 × 10⁻¹⁶ Ω m² along a, 40.4 along c and 46.5 along b, with a harmonic mean of 37.5.", "The remaining notes are on the crystal's structure and ground state.", "Only some starts reach its moments, and DFT often gives such a metal moments that the real one lacks, so this one's may not be real.", "In its magnetic order, a distortion strains the crystal by up to 0.5% and shifts atoms by up to 0.02 Å, which is averaged out in the structure that is given."]}, "run_times": {"this_property": ["r²SCAN single point with band energies, 9 runs (12 atoms, 392 k-points, spin-polarised): from 24 s (bands at 102 k-points) to 71 s (bands at 320 k-points) on 16 vCPUs, summing to 7.2 min.", "BoltzTraP2, band interpolation and Boltzmann transport, 4 runs (12 atoms): from 4 s (16 bands, 102 irreducible k-points) to 26 s (18 bands, 1,810 irreducible k-points) on 4 vCPUs (AMD EPYC), summing to 43 s.", "Together these used 2.0 vCPU-hours."]}}